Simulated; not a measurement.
{"formula": "LaCu2In5", "space_group": "Immm", "property": "Bader charges", "method": {"name": "r²SCAN, with Bader's analysis of the density", "program": "our DFT code", "known_error": "In our tests on over 100 crystals, our DFT code's and VASP's mean charges of an element differed by 0.01 e in the median, and by about 0.3 e at most, in perchlorates, where our DFT code's match a calculation with all the electrons."}, "notes": ["A Bader charge is not an oxidation state: in a salt it's usually smaller, and in an alloy it also counts how the atoms share the space.", "Our own script averages the atoms' charges, and gives any maximum of the density on a bond between two like atoms of a non-metal or metalloid to those atoms.", "Electrons between the atoms, as in an electride, count as an atom's unless the density has a maximum there."], "values": {"mean_charges_e": {"La": 1.47, "Cu": -0.5, "In": -0.09}, "mean_basin_volumes_Å3": {"La": 26.0, "Cu": 17.4, "In": 23.6}}, "structure": {"cell": {"a": 4.356, "b": 7.707, "c": 10.642}, "sites": [["La", "2a", 0, 0, 0], ["Cu", "4j", 0.5, 0, 0.253], ["In", "2d", 0.5, 0, 0.5], ["In", "8l", 0, 0.1963, 0.3485]], "relaxed_in": "r²SCAN", "starting_structure": "a calculated one from the Alexandria database"}, "ground_state": {"method": "r²SCAN", "program": "our DFT code", "energy_above_hull_meV_per_atom": 48, "magnetic_order": "none"}, "run_times": {"this_property": ["Our DFT code, r²SCAN single point with Bader charges (8 atoms, 540 k-points): 25 s on 4 vCPUs (AMD EPYC)."]}}